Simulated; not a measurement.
{"formula": "VP2O7", "space_group": "C2/c", "property": "orbital make-up of the electronic states", "method": {"name": "r²SCAN+U (U = 1 eV on V), with Löwdin's projections of the states", "program": "our DFT code", "known_error": "In our tests on eleven compounds of Cr to Ni, VASP's U, which acts on other orbitals than our DFT code's, gave the d states 1 to 9 points more of the valence edge, in one made the lowest empty state another band's, and moved the d states' centre up by up to 0.4 eV and the anion's p down by up to 0.6 in the five where those were compared, while another choice of orbitals often changes a share by 10 to 60% of itself."}, "notes": ["Our DFT code projects the states on free atoms' orbitals, made orthogonal by Löwdin's method, and our own script averages over energy, so counts and shares are approximate.", "A shell's centre is the mean energy of the middle 80% of its filled states, over all its element's atoms, and its marks are the means around their 10% and 90% points. Its count includes its share of the bonds, so a formally empty shell has one too.", "Energies are from the valence-band top, and states are counted down to −12 eV. A shell may have gaps between its marks, so its centre is a mean and needn't be a level. Weight in a distant band can pull a mark far out, and the centre too.", "The U lowers the filled states of the shell that it acts on and raises the empty ones, so these figures depend on its size.", "The shares of the highest filled and the lowest empty state are means over any states that are degenerate with them. Those within 0.3 eV can differ, since a flatter band nearby can outweigh that state.", "The rest of the states lies in shells that aren't named, such as most elements' outer s, or in no orbital, as between the atoms. Most metals' empty p shells aren't projected on, so their neighbours' counts and shares take in part of that weight.", "The remaining notes are on the crystal's structure and ground state.", "A real form can lie above another if it is made at high pressure or temperature. DFT can also misrank two forms, as r²SCAN puts rutile above anatase, and hcp Co above bcc.", "r²SCAN+U can choose the wrong magnetic order, or give one to a crystal that really has none.", "A U can give moments to a compound with one d electron that really has none, as it does the metal SrVO₃, and VO₂, whose ions really pair."], "caution": "Some of these results are doubtful; see the notes after them.", "structure": {"cell": {"a": 15.099, "b": 4.168, "c": 9.561, "beta": 126.42}, "sites": [["V", "4e", 0, 0.2549, 0.25], ["P", "8f", 0.1707, 0.0047, 0.1514], ["O", "4e", 0, 0.6366, 0.25], ["O", "8f", 0.0884, 0.1685, 0.1635], ["O", "8f", 0.1339, 0.1552, 0.4857], ["O", "8f", 0.2362, 0.2463, 0.8073]], "relaxed_in": "r²SCAN+U (U = 1 eV on V)", "starting_structure": "a measured one from the Crystallography Open Database"}, "values": {"filled_shells": {"V 3d": {"electrons_per_atom": 3.0, "centre_eV": -3.14, "lower_mark_eV": -6.6, "upper_mark_eV": 0.0}, "P 3p": {"electrons_per_atom": 1.0, "centre_eV": -7.22, "lower_mark_eV": -10.7, "upper_mark_eV": -3.5}, "O 2p": {"electrons_per_atom": 4.8, "centre_eV": -4.4, "lower_mark_eV": -8.1, "upper_mark_eV": -2.3}}, "shares_within_0.3_eV_of_the_valence_band_top_percent": {"V 3d": 77, "O 2p": 19, "P 3p": 2, "the rest": 2}, "shares_within_0.3_eV_of_the_conduction_band_bottom_percent": {"V 3d": 68, "O 2p": 28, "P 3p": 1, "the rest": 3}, "shares_of_the_highest_filled_state_percent": {"V 3d": 75, "O 2p": 22, "P 3p": 1, "the rest": 2}, "shares_of_the_lowest_empty_state_percent": {"V 3d": 69, "O 2p": 27, "P 3p": 1, "the rest": 3}}, "ground_state": {"method": "r²SCAN+U", "program": "our DFT code", "energy_above_hull_meV_per_atom": 20, "magnetic_order": "antiferromagnetic", "kind_of_order_is_decided_in_this_method": false}, "notes_on_the_results": {"notes": ["What a shell has below the lowest energy that is counted, as in the 2s bands of N, O and F, is left out, so its count can be short. That limit may run through a band here, so the marks and centres of P 3p may depend on it.", "The remaining notes are on the crystal's structure and ground state.", "The crystal lies 20 meV per atom above another structure of this formula, one from Alexandria in space group P-1.", "The magnetic order is undecided, since the lowest states are too close to rank with confidence.", "The gap depends on the order: in r²SCAN+U and on the same k-points, another state, with a net moment of 1.0 μB per formula unit, has a gap that is 0.15 eV narrower.", "The electrons with a U may settle in several states, and this is the lowest that a search found in this cell."]}, "run_times": {"this_property": ["Our DFT code, r²SCAN+U single point with density of states (20 atoms, 7×7×7 k-mesh, 15×15×15 k-mesh for the density of states, spin-polarised): 7.1 min on 16 vCPUs (AMD EPYC)."]}}